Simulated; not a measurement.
{"formula": "La2CuTi3O10", "space_group": "I-4m2", "property": "altermagnetism and spin splitting", "method": {"name": "r²SCAN+U (U = 3 eV on Cu and 1.4 eV on Ti)", "program": "dft", "known_error": "Its classing of a given order agreed with a second analysis for all 137 antiferromagnets in our tests, so it is as sure as the calculated order and structure."}, "notes": ["In the calculated order, spins are opposed in all of the Cu–Cu pairs at 3.84 Å and in none at 5.42 Å. The real crystal's pattern can be another.", "The remaining notes are on the crystal's structure and ground state.", "In our tests on ten oxides and oxychlorides of divalent Cu, the gap in r²SCAN with a U missed measured ones by 0.4 eV on average, and was from 1.0 too narrow to 0.4 too wide.", "r²SCAN+U can choose the wrong magnetic order, or give one to a crystal that really has none."], "values": {"is_altermagnet": false, "largest_spin_moment_within_a_sphere_μB": 0.7}, "structure": {"cell": {"a": 3.836, "c": 26.202}, "sites": [["La", "4e", 0, 0, 0.4175], ["Cu", "2c", 0, 0.5, 0.25], ["Ti", "2a", 0, 0, 0], ["Ti", "4e", 0, 0, 0.1613], ["O", "4e", 0, 0, 0.0739], ["O", "4e", 0, 0, 0.2296], ["O", "4f", 0, 0.5, 0.0008], ["O", "4f", 0, 0.5, 0.147], ["O", "4f", 0, 0.5, 0.6434]], "relaxed_in": "r²SCAN+U (U = 3 eV on Cu and 1.4 eV on Ti)", "starting_structure": "a calculated one from the Materials Project"}, "ground_state": {"method": "r²SCAN+U", "program": "dft", "energy_above_hull_meV_per_atom": 56, "magnetic_order": "antiferromagnetic"}, "notes_on_the_results": {"notes": ["It isn't an altermagnet, since a translation takes one spin's atoms to the other's, which makes the two spins' bands the same at every k-point. None of the orders that were searched is one."]}}